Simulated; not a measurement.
{"formula": "AgCuO2", "space_group": "P2/m", "property": "orbital make-up of the electronic states", "method": {"name": "r²SCAN+U (U = 3 eV on Cu), with Löwdin's projections of the states", "program": "our DFT code", "known_error": "In our tests on eleven compounds of Cr to Ni, VASP's U, which acts on other orbitals than our DFT code's, gave the d states 1 to 9 points more of the valence edge, in one made the lowest empty state another band's, and moved the d states' centre up by up to 0.4 eV and the anion's p down by up to 0.6 in the five where those were compared, while another choice of orbitals often changes a share by 10 to 60% of itself."}, "notes": ["Our DFT code projects the states on free atoms' orbitals, made orthogonal by Löwdin's method, and our own script averages over energy, so counts and shares are approximate.", "A shell's centre is the mean energy of the middle 80% of its filled states, over all its element's atoms, and its marks are the means around their 10% and 90% points. Its count includes its share of the bonds, so a formally empty shell has one too.", "What a shell has below the lowest energy that is counted, as in the 2s bands of N, O and F, is left out, so its count can be short.", "Energies are from the Fermi level, and states are counted down to −12 eV. A shell may have gaps between its marks, so its centre is a mean and needn't be a level. Weight in a distant band can pull a mark far out, and the centre too.", "The U lowers the filled states of the shell that it acts on and raises the empty ones, so these figures depend on its size.", "Densities of states are of both spins, and are converged to about 5%, except beside narrow peaks and in dips. Those at the Fermi level are averaged over about 0.1 eV, so beside a steep edge they take in its tail.", "The rest of the states lies in shells that aren't named, such as most elements' outer s, or in no orbital, as between the atoms. Most metals' empty p shells aren't projected on, so their neighbours' counts and shares take in part of that weight.", "The remaining notes are on the crystal's structure and ground state.", "r²SCAN+U can choose the wrong magnetic order, or give one to a crystal that really has none."], "caution": "The crystal's structure or ground state is in some doubt; see the notes after the results.", "structure": {"cell": {"a": 4.236, "b": 5.333, "c": 4.513, "beta": 97.25}, "sites": [["Ag", "2m", 0.2478, 0, 0.7509], ["Cu", "2n", 0.2513, 0.5, 0.2528], ["O", "2i", 0, 0.2633, 0], ["O", "2l", 0.5, 0.2592, 0.5]], "relaxed_in": "r²SCAN+U (U = 3 eV on Cu)", "starting_structure": "a calculated one from the Alexandria database"}, "values": {"filled_shells": {"Ag 4d": {"electrons_per_atom": 9.5, "centre_eV": -3.97, "lower_mark_eV": -6.1, "upper_mark_eV": -1.9}, "Cu 3d": {"electrons_per_atom": 9.2, "centre_eV": -4.32, "lower_mark_eV": -6.5, "upper_mark_eV": -2.6}, "O 2p": {"electrons_per_atom": 5.0, "centre_eV": -4.16, "lower_mark_eV": -6.7, "upper_mark_eV": -1.4}}, "states_at_the_fermi_level_per_eV_per_atom": 0.34, "mean_states_per_eV_per_atom_in_ranges_from_the_fermi_level": {"−1.5 to 0 eV": 0.33, "−0.3 to 0 eV": 0.34, "0 to 0.3 eV": 0.35, "0 to 1.5 eV": 0.24}, "shares_at_the_fermi_level_percent": {"O 2p": 55, "Ag 4d": 33, "Cu 3d": 7, "the rest": 5}, "states_at_the_fermi_level_per_eV_per_atom_of_its_element": {"Ag 4d": 0.46, "Cu 3d": 0.091, "O 2p": 0.38}}, "ground_state": {"method": "r²SCAN+U", "program": "our DFT code", "energy_above_hull_meV_per_atom": 18, "magnetic_order": "antiferromagnetic", "kind_of_order_is_decided_in_this_method": false}, "notes_on_the_results": {"notes": ["Within 1.5 eV of the Fermi level the density of states, per eV and atom and averaged over about 0.1 eV, is highest (0.49) at −0.80 eV. It stays above half of that from −1.23 to +0.62 eV. Unaveraged, it is under 0.002, as in a gap or a very light band, from about +0.77 to +1.02 eV.", "The remaining notes are on the crystal's structure and ground state.", "The crystal's relaxation began in space group Pmmm with 4 atoms in the primitive cell, and didn't keep that symmetry.", "The magnetic order is undecided, since the lowest states are too close to rank with confidence.", "The electrons with a U may settle in several states, and this is the lowest that a search found in this cell.", "The crystal comes out as a metal with its U, which suits insulators: a U favours moments, and an order of charges or orbitals that would open a gap can be missed."]}, "run_times": {"this_property": ["Our DFT code, r²SCAN+U single point with density of states (16 atoms, 280 k-points, 1,560-point k-mesh for the density of states, spin-polarised): 71 s on 16 vCPUs (AMD EPYC)."]}}